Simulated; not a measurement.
{"series": "Core levels after adsorption of the carboxylic acids, RCOOH, on bare Cu(111)", "what_changes": "the group R", "about": "These values are gathered from the members' own records, and the series may have further members that aren't given here. A pair of members is compared in the methods that have both. The methods disagree on it if two put it in opposite orders, each by more than any stated margin, and it's otherwise too close to tell if one is within that margin. Signs are counted likewise. A percentage is null where the mean size is within the margin. Agreement between methods doesn't show that they're right.", "quantities": [{"quantity": "O 1s binding energy from the Fermi level, in eV", "methods_and_checks": ["Plane-wave PAW DFT in VASP 6.6.1, as the difference of total energies with and without a core hole, corrected on a surface for the hole's periodic images. Each functional takes the same structure, which r²SCAN+rVV10 in our DFT code relaxed, mostly from a learned potential's proposal. Each element's binding energies are tied to one measured line, so the functionals' agreement on their size shows little, and it's their changes between members that test them. The runs have a frozen core, and on our test molecules r²SCAN's 2p shifts of Al, Si, P and S were on average 6 to 7% larger than all-electron PySCF's, by up to 0.6 eV, and some metals' were off by as large a share or more. A small shift whose initial- and final-state parts nearly cancel can be off by a larger one. A member with unlike atoms of an element gives the sort that its note names. Unless the quantity names an element, that atom can be of another element from one member to the next, as the one that binds comes first. Outside metals each face has its own zero, its vacuum level, so a change of binding energy between faces includes that of their potentials, and spectra wouldn't show it as it stands. Members can differ in their site and coverage, and their own records have the known errors."], "members": [{"member": "HCOOH", "note": "1s of O in HCOOH, bonded to C, and to Cu of the surface", "r²SCAN": 532.27, "RPBE": 532.15, "PBEsol": 532.23}, {"member": "AcOH", "note": "1s of O in AcOH, bonded to C, and to Cu of the surface", "r²SCAN": 532.2, "RPBE": 532.08, "PBEsol": 532.16}, {"member": "EtCOOH", "note": "1s of O in EtCOOH, bonded to C, and to Cu of the surface; its sort is unchecked against measurements", "r²SCAN": 532.23, "RPBE": 532.1, "PBEsol": 532.19}, {"member": "tBuCOOH", "note": "1s of O in tBuCOOH, bonded to C, and to Cu of the surface; its sort is unchecked against measurements", "r²SCAN": 532.12, "RPBE": 532.0, "PBEsol": 532.08}, {"member": "CF3COOH", "note": "1s of O in CF3COOH, bonded to C, and to Cu of the surface; its sort is unchecked against measurements", "r²SCAN": 532.31, "RPBE": 532.16, "PBEsol": 532.26}], "agreement": {"margin": 0.1, "all methods": {"on_each_member's_sign": {"agree": 5, "disagree": 0}, "on_each_pair's_order": {"agree": 2, "disagree": 0, "too_close_to_tell": 8}}, "RPBE against r²SCAN": {"on_each_member's_sign": {"agree": 5, "disagree": 0}, "on_each_pair's_order": {"agree": 2, "disagree": 0, "too_close_to_tell": 8}, "mean_difference": -0.128, "mean_absolute_difference_as_percent_of_the_mean_size": 0.0, "mean_absolute_difference_in_changes_between_members_as_percent_of_their_mean_size": null}, "PBEsol against r²SCAN": {"on_each_member's_sign": {"agree": 5, "disagree": 0}, "on_each_pair's_order": {"agree": 3, "disagree": 0, "too_close_to_tell": 7}, "mean_difference": -0.042, "mean_absolute_difference_as_percent_of_the_mean_size": 0.0, "mean_absolute_difference_in_changes_between_members_as_percent_of_their_mean_size": null}}}, {"quantity": "shift of the named atom's line from the free molecule's, in eV", "methods_and_checks": ["Plane-wave PAW DFT in VASP 6.6.1, as the difference of total energies with and without a core hole, corrected on a surface for the hole's periodic images. Each functional takes the same structure, which r²SCAN+rVV10 in our DFT code relaxed, mostly from a learned potential's proposal. Each element's binding energies are tied to one measured line, so the functionals' agreement on their size shows little, and it's their changes between members that test them. The runs have a frozen core, and on our test molecules r²SCAN's 2p shifts of Al, Si, P and S were on average 6 to 7% larger than all-electron PySCF's, by up to 0.6 eV, and some metals' were off by as large a share or more. A small shift whose initial- and final-state parts nearly cancel can be off by a larger one. A member with unlike atoms of an element gives the sort that its note names. Unless the quantity names an element, that atom can be of another element from one member to the next, as the one that binds comes first. Outside metals each face has its own zero, its vacuum level, so a change of binding energy between faces includes that of their potentials, and spectra wouldn't show it as it stands. Members can differ in their site and coverage, and their own records have the known errors."], "members": [{"member": "HCOOH", "note": "1s of O in HCOOH, bonded to C, and to Cu of the surface; counted from free HCOOH's O bonded to C", "r²SCAN": -1.75, "RPBE": -2.04, "PBEsol": -1.81}, {"member": "AcOH", "note": "1s of O in AcOH, bonded to C, and to Cu of the surface; counted from free AcOH's O bonded to C", "r²SCAN": -1.13, "RPBE": -1.41, "PBEsol": -1.17}, {"member": "EtCOOH", "note": "1s of O in EtCOOH, bonded to C, and to Cu of the surface; counted from free EtCOOH's O bonded to C; its sort is unchecked against measurements", "r²SCAN": -0.98, "RPBE": -1.24, "PBEsol": -1.01}, {"member": "tBuCOOH", "note": "1s of O in tBuCOOH, bonded to C, and to Cu of the surface; counted from free tBuCOOH's O bonded to C; its sort is unchecked against measurements", "r²SCAN": -0.87, "RPBE": -1.12, "PBEsol": -0.91}, {"member": "CF3COOH", "note": "1s of O in CF3COOH, bonded to C, and to Cu of the surface; counted from free CF3COOH's O bonded to C; its sort is unchecked against measurements", "r²SCAN": -2.3, "RPBE": -2.51, "PBEsol": -2.3}], "agreement": {"margin": 0.1, "all methods": {"on_each_member's_sign": {"agree": 5, "disagree": 0}, "on_each_pair's_order": {"agree": 9, "disagree": 0, "too_close_to_tell": 1}}, "RPBE against r²SCAN": {"on_each_member's_sign": {"agree": 5, "disagree": 0}, "on_each_pair's_order": {"agree": 10, "disagree": 0}, "mean_difference": -0.258, "mean_absolute_difference_as_percent_of_the_mean_size": 18.3, "mean_absolute_difference_in_changes_between_members_as_percent_of_their_mean_size": 5.2}, "PBEsol against r²SCAN": {"on_each_member's_sign": {"agree": 5, "disagree": 0}, "on_each_pair's_order": {"agree": 9, "disagree": 0, "too_close_to_tell": 1}, "mean_difference": -0.034, "mean_absolute_difference_as_percent_of_the_mean_size": 2.4, "mean_absolute_difference_in_changes_between_members_as_percent_of_their_mean_size": 3.6}}}, {"quantity": "C 1s binding energy from the Fermi level, in eV", "methods_and_checks": ["Plane-wave PAW DFT in VASP 6.6.1, as the difference of total energies with and without a core hole, corrected on a surface for the hole's periodic images. Each functional takes the same structure, which r²SCAN+rVV10 in our DFT code relaxed, mostly from a learned potential's proposal. Each element's binding energies are tied to one measured line, so the functionals' agreement on their size shows little, and it's their changes between members that test them. The runs have a frozen core, and on our test molecules r²SCAN's 2p shifts of Al, Si, P and S were on average 6 to 7% larger than all-electron PySCF's, by up to 0.6 eV, and some metals' were off by as large a share or more. A small shift whose initial- and final-state parts nearly cancel can be off by a larger one. A member with unlike atoms of an element gives the sort that its note names. Unless the quantity names an element, that atom can be of another element from one member to the next, as the one that binds comes first. Outside metals each face has its own zero, its vacuum level, so a change of binding energy between faces includes that of their potentials, and spectra wouldn't show it as it stands. Members can differ in their site and coverage, and their own records have the known errors."], "members": [{"member": "HCOOH", "note": "1s of C in HCOOH, bonded to H and 2 O", "r²SCAN": 287.68, "RPBE": 287.45, "PBEsol": 287.53}, {"member": "AcOH", "note": "1s of C in AcOH, bonded to 2 O and C", "r²SCAN": 287.87, "RPBE": 287.61, "PBEsol": 287.75}, {"member": "EtCOOH", "note": "1s of C in EtCOOH, bonded to 2 O and C; its sort is unchecked against measurements", "r²SCAN": 287.79, "RPBE": 287.54, "PBEsol": 287.67}, {"member": "tBuCOOH", "note": "1s of C in tBuCOOH, bonded to 2 O and C; its sort is unchecked against measurements", "r²SCAN": 287.57, "RPBE": 287.35, "PBEsol": 287.47}, {"member": "CF3COOH", "note": "1s of C in CF3COOH, bonded to 2 O and C; its sort is unchecked against measurements", "r²SCAN": 287.81, "RPBE": 287.57, "PBEsol": 287.7}], "agreement": {"margin": 0.1, "all methods": {"on_each_member's_sign": {"agree": 5, "disagree": 0}, "on_each_pair's_order": {"agree": 5, "disagree": 0, "too_close_to_tell": 5}}, "RPBE against r²SCAN": {"on_each_member's_sign": {"agree": 5, "disagree": 0}, "on_each_pair's_order": {"agree": 5, "disagree": 0, "too_close_to_tell": 5}, "mean_difference": -0.24, "mean_absolute_difference_as_percent_of_the_mean_size": 0.1, "mean_absolute_difference_in_changes_between_members_as_percent_of_their_mean_size": 13.7}, "PBEsol against r²SCAN": {"on_each_member's_sign": {"agree": 5, "disagree": 0}, "on_each_pair's_order": {"agree": 6, "disagree": 0, "too_close_to_tell": 4}, "mean_difference": -0.12, "mean_absolute_difference_as_percent_of_the_mean_size": 0.0, "mean_absolute_difference_in_changes_between_members_as_percent_of_their_mean_size": 15.1}}}, {"quantity": "shift from the substrate's own line, of a surface atom that the species has changed, in eV", "methods_and_checks": ["Plane-wave PAW DFT in VASP 6.6.1, as the difference of total energies with and without a core hole, corrected on a surface for the hole's periodic images. Each functional takes the same structure, which r²SCAN+rVV10 in our DFT code relaxed, mostly from a learned potential's proposal. Each element's binding energies are tied to one measured line, so the functionals' agreement on their size shows little, and it's their changes between members that test them. The runs have a frozen core, and on our test molecules r²SCAN's 2p shifts of Al, Si, P and S were on average 6 to 7% larger than all-electron PySCF's, by up to 0.6 eV, and some metals' were off by as large a share or more. A small shift whose initial- and final-state parts nearly cancel can be off by a larger one. A member with unlike atoms of an element gives the sort that its note names. Unless the quantity names an element, that atom can be of another element from one member to the next, as the one that binds comes first. Outside metals each face has its own zero, its vacuum level, so a change of binding energy between faces includes that of their potentials, and spectra wouldn't show it as it stands. Members can differ in their site and coverage, and their own records have the known errors."], "members": [{"member": "HCOOH", "note": "2p3/2 of surface Cu bonded to 9 Cu, and to O of the species", "r²SCAN": -0.35, "RPBE": -0.35, "PBEsol": -0.35}, {"member": "AcOH", "note": "2p3/2 of surface Cu bonded to 9 Cu, and to O of the species", "r²SCAN": -0.35, "RPBE": -0.35, "PBEsol": -0.35}, {"member": "EtCOOH", "note": "2p3/2 of surface Cu bonded to 9 Cu, and to O of the species; its sort is unchecked against measurements", "r²SCAN": -0.34, "RPBE": -0.34, "PBEsol": -0.33}, {"member": "tBuCOOH", "note": "2p3/2 of surface Cu bonded to 9 Cu, and to O of the species; its sort is unchecked against measurements", "r²SCAN": -0.34, "RPBE": -0.34, "PBEsol": -0.34}, {"member": "CF3COOH", "note": "2p3/2 of surface Cu bonded to 9 Cu, and to O of the species; its sort is unchecked against measurements", "r²SCAN": -0.34, "RPBE": -0.34, "PBEsol": -0.34}], "agreement": {"margin": 0.1, "all methods": {"on_each_member's_sign": {"agree": 5, "disagree": 0}, "on_each_pair's_order": {"agree": 0, "disagree": 0, "too_close_to_tell": 10}}, "RPBE against r²SCAN": {"on_each_member's_sign": {"agree": 5, "disagree": 0}, "on_each_pair's_order": {"agree": 0, "disagree": 0, "too_close_to_tell": 10}, "mean_difference": 0.0, "mean_absolute_difference_as_percent_of_the_mean_size": 0.0, "mean_absolute_difference_in_changes_between_members_as_percent_of_their_mean_size": null}, "PBEsol against r²SCAN": {"on_each_member's_sign": {"agree": 5, "disagree": 0}, "on_each_pair's_order": {"agree": 0, "disagree": 0, "too_close_to_tell": 10}, "mean_difference": 0.002, "mean_absolute_difference_as_percent_of_the_mean_size": 0.6, "mean_absolute_difference_in_changes_between_members_as_percent_of_their_mean_size": null}}}]}